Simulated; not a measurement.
{"formula": "Ba3Bi2RuO9", "space_group": "P-1", "property": "Mössbauer parameters", "of": {"nucleus": "99Ru"}, "method": {"name": "r²SCAN", "program": "dft", "known_error": "In our tests its isomer shifts missed 11 measured ones by 0.06 mm/s on average, of a range of 1.9."}, "notes": ["The parameters are for atoms at rest. Velocities are for the γ ray of 89.4 keV. The coupling is eQVzz, for the excited level's tabulated quadrupole moment Q of +231 mb (Stone, IAEA, INDC(NDS)-0833, 2021).", "The hyperfine field rests on the calculated magnetic order, leaves out its orbital and dipolar parts, which can be as large, and isn't given as a value. In our tests on two oxides, with parallel spins, it was 0.9 and 2.9 times the measured one.", "The isomer shift is against Ru metal, from the density at the nucleus by a straight line that is fitted to the measured shifts of 11 sites. Four of those are complex ions, which we calculated in salts of our own choice. We haven't compared this nucleus's calculated couplings with measured ones.", "Spin–orbit coupling is left out, which can move the gradients at and beside Bi. In our tests it moved some heavy elements' by next to nothing, and Bi's in Bi₂Se₃ by over half.", "The gradients are those of the magnetic state, whose order, uneven filling of the orbitals or slight distortion can give a site a gradient or an asymmetry that the structure's symmetry forbids.", "The gradient at Ru depends on how its open d shell is filled, which spin–orbit coupling, left out here, can change. In our tests on four salts of Fe with nearly degenerate d orbitals, the splittings were mostly 1.6 to 3 times too large.", "The remaining notes are on the crystal's structure and ground state.", "With spin–orbit coupling a gap in r²SCAN is usually too narrow, so it needn't be nearer the real one than the gap without.", "The magnetic orders were compared without spin–orbit coupling, which is strong on Ru, and can change which is lowest.", "r²SCAN can choose the wrong magnetic order, or give one to a crystal that really has none."], "caution": "The crystal's structure or ground state is in some doubt; see the notes after the results.", "values": {"sites": {"Ru": {"isomer_shift_mm_per_s": -0.02, "quadrupole_coupling_mm_per_s": 0.13, "Vzz_1e21_V_per_m2": 1.72, "asymmetry": 0.17, "Vzz_axis": "towards a neighbouring O", "contact_hyperfine_field_T": null}}}, "structure": {"cell": {"a": 6.026, "b": 8.602, "c": 10.51, "alpha": 65.68, "beta": 72.88, "gamma": 89.48}, "sites": [["Ba", "2i", 0.1787, 0.4173, 0.6565], ["Ba", "2i", 0.1741, 0.9297, 0.6578], ["Ba", "2i", 0.5003, 0.7616, 0.0049], ["Bi", "1a", 0, 0, 0], ["Bi", "1c", 0, 0.5, 0], ["Bi", "2i", 0.3282, 0.3303, 0.33], ["Ru", "2i", 0.3315, 0.8344, 0.3331], ["O", "2i", 0.0079, 0.7533, 0.4647], ["O", "2i", -0.0298, 0.7296, 0.0241], ["O", "2i", 0.088, 0.3913, 0.1974], ["O", "2i", 0.212, 0.9284, 0.1623], ["O", "2i", 0.3534, 0.6139, 0.3196], ["O", "2i", 0.3469, 0.0761, 0.8065], ["O", "2i", 0.3076, 0.0579, 0.3511], ["O", "2i", 0.3571, 0.5844, 0.8732], ["O", "2i", 0.4543, 0.7465, 0.4989]], "relaxed_in": "r²SCAN", "starting_structure": "a calculated one from the Materials Project"}, "ground_state": {"method": "r²SCAN", "program": "dft", "energy_above_hull_meV_per_atom": 2, "magnetic_order": "antiferromagnetic"}, "notes_on_the_results": {"notes": ["At Ru the calculation gives a contact hyperfine field of size 51.1 T.", "By Löwdin's projections, Ru's d orbitals hold 5.96 electrons, and dxy + dx²−y² − (dxz + dyz)/2 − dz² is +0.01, with z along the axis of Vzz. These counts move charge from anions to cations, so they compare only between sites with like neighbours, and to about 0.03 electron. A positive imbalance makes Vzz more positive, but uneven p orbitals, which aren't counted, often outweigh it.", "The remaining notes are on the crystal's structure and ground state.", "Without a U, the gap in r²SCAN of a compound with moments on an open d shell can be several times too narrow."]}, "run_times": {"this_property": ["r²SCAN single point with electric field gradients (30 atoms, 96 k-points, spin-polarised): 95 s on 16 vCPUs (AMD EPYC).", "r²SCAN single point (30 atoms, 96 k-points, spin-polarised): 2.3 min on 16 vCPUs (AMD EPYC).", "Together these used 62 vCPU-minutes."]}}